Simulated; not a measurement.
{"reaction": "[Sc(HO₂)(H₂O)₅]²⁺ + HO₂⁻ ⇌ [Sc(HO₂)₂(H₂O)₄]⁺ + H₂O", "what": "Binding of HO₂⁻, to give Sc(III) with 2 × peroxide, at a net charge of +1", "ligand": {"name": "peroxide", "as_a_neutral_molecule": "H₂O₂", "SMILES_without_its_movable_protons,_and_with_its_donors_numbered": "[O-:1][O-:2]"}, "about": "An equilibrium in water at 25 °C and infinite dilution, of the sort that decides what wet etches, cleans and polishes dissolve and keep in solution. A complex here has one central atom, and is given in its lowest form found, with whatever number of bound waters that has. Ions and ligands are crossed to fill series, so many of these species would really precipitate, polymerise or react further, or form too slowly to be seen, and none of that is considered.", "series": ["Binding of HO₂⁻, to give M(III) with 2 × peroxide, at a net charge of +1", "Binding of L, with a charge of −1, to give Sc(III) with 2 × L, at a net charge of +1", "Binding of HO₂⁻, to give Sc(III) with n × peroxide, at a net charge of +3 − n"], "method": {"solvent": "There are two models of the water, both inside a continuum. The fuller one gives each solute 12 explicit outer waters, beyond any that are bound to its centre. The other has no outer waters. The continuum has no hydrogen bonds, and hydrates small or highly charged ions too weakly, so without outer waters a reaction that neutralises charge is often too favourable by many powers of ten.", "structures": "The learned potential OrbMol-v2, with a cheap continuum and corrections from DFT, searched the number of bound waters, the donors, the protons' places, the shape and the conformation. The lowest forms were then relaxed in B3LYP-D4 by PySCF, in C-PCM water with SMD's radii, with def2-SVP on H to F, def2-TZVP on heavier atoms (less the main groups' f functions), and diffuse functions on N, chalcogens and halogens. They were ranked by their free energy in ωB97M-V, the main method, less 8 kJ/mol for each bound water, which is our estimate of its gain from outer waters. The lowest was given outer waters, as were any close second and any likely form with one or two more bound waters, which may last only among outer ones. The lowest of those was then taken, by that method and the potential's vibrations, or by DFT's own where those were in doubt. It's used in every method. The model with no outer waters uses the form from which that cluster was begun, which needn't be its own lowest. Except under its clusters, a species is described below as it is with no outer waters.", "outer_waters": "The learned potential searched about 250 arrangements of the outer waters on that form, and B3LYP-D4 relaxed the whole of the likeliest cluster in which the solute keeps its protons and ligands. Its vibrations are from one-sided differences of DFT's forces, less the potential's estimate of their anharmonic error. A solute X has the chemical potential of X(H₂O)₁₂, less that of (H₂O)₁₂ at a twelfth of the liquid's concentration. One minimum so stands for the liquid's many arrangements. Bound waters may come off as it relaxes, which leaves more than 12 outer ones, and those further ones are subtracted at water's own chemical potential. The solute's conformation isn't searched again among the waters, so it may keep an inner hydrogen bond that they would really open. A free ligand, or an ion with only water's ligands, usually has the mean of two or three independent searches. Any CCSD(T) value with outer waters is ωB97M-V's, plus what CCSD(T) changes in the reaction without them, in which each proton is for this counted as H₃O⁺ less H₂O. There is none if a species has another form among the waters.", "free_energies": "All methods share the terms for nuclear motion: a rigid rotor with B3LYP-D4's unscaled harmonic vibrations, from differences of its forces, with Grimme's free-rotor entropy for modes under about 100 cm⁻¹. Small imaginary wavenumbers, which waters' nearly free turns often give, count as real. The terms include the spin's multiplicity and the symmetry number, which for a complex and its clusters is that of its donors on the nearest ideal polyhedron, halved if it's chiral and its ligand isn't. A linear complex has the whole molecule's, if that is larger. Other forms, conformers and orbital degeneracy aren't counted. Solutes are at 1 mol/L, and water is the pure liquid.", "energies": "Final energies are single points by PySCF, in the def2-TZVPD basis with density fitting, in SMD's continuum of water at 25 °C, with SMD18's radii for Br and I and at least 2 Å for each metal. Elements past Kr have def2's scalar-relativistic core potentials, and there is no other relativity, no spin–orbit coupling and no counterpoise correction. The second continuum is C-PCM, with 1.2 times the van der Waals radii (1.32 Å for H, and at least 2.4 Å for metals) and no surface tensions. The values in a vacuum are on the same structures. There most ions with two or more negative charges don't bind their last electrons, which only the basis holds in. CCSD(T) is a composite estimate of its basis limit in a vacuum, with ωB97M-V's solvation energy added: Hartree–Fock in quadruple zeta, MP2's correlation extrapolated from triple and quadruple zeta (both by PySCF), and Psi4's DLPNO-CCSD(T) less its local MP2 in triple zeta, with its normal cut-offs, but for a tight one on pairs and looser ones on triples. The bases are jun-cc-pV(n+d)Z for H, B to F and Al to Cl, cc-pwCVnZ for the d block, and aug-cc-pwCVnZ less its highest diffuse shell for the heavier p block, with core potentials from Cu on. The d block's outer cores and the heavier p block's d shells are correlated, and other cores are frozen. On 14 small reactions of ours, the local approximation was 0.014 eV (0.6% of their mean size) from canonical CCSD(T) on average, and at most 0.04 eV (3%), and bound every complex a little too weakly.", "water": "With outer waters, a water molecule's chemical potential is the step from (H₂O)₁₂ to (H₂O)₁₃, by the means of about 16 searches of each. Without them, it's that of one molecule in the continuum, at 55.34 mol/L.", "properties": "Charges, spins and Wiberg's bond orders are of ωB97M-V's orbitals in SMD, in intrinsic atomic orbitals that are built on the free atoms' Hartree–Fock orbitals. The frontier levels are that calculation's too, where the lowest empty one is often a diffuse state, and the dipole is about the centre of mass.", "tests": "Of 464 species that were searched again with twice the starts, 13 came out over 14 kJ/mol lower with outer waters, which is 2.5 powers of ten in a constant, and 13 as much higher. The largest fall was 25 kJ/mol. Of 925 searches of outer waters on ions that had several, 1 ended over 25 kJ/mol above their middle one, or the lower of two. Such a stray is left out, but wouldn't be noticed in a complex with a ligand, which nearly always has only one. In 189 reactions with no outer waters, ωB97M-V/def2-QZVPPD was 2.9 kJ/mol from the main method on average (4.2% of their free energies' mean size). In 189 reactions with no outer waters, ωB97M-V by Psi4 was 0.9 kJ/mol from the main method on average (1.3% of their free energies' mean size).", "runs": "The runs below include those on rival forms, whose warnings needn't apply to the forms that are used."}, "results": [{"model": "with 12 outer waters", "equation": "[Sc(HO₂)(H₂O)₅]²⁺ + HO₂⁻ ⇌ [Sc(HO₂)₂(H₂O)₄]⁺ + H₂O", "known_error": "Against 553 binding constants that were measured, or follow from measured constants, ωB97M-V's values with 12 outer waters were 2.5 powers of ten off on average (50% of their mean size), with a mean error of +1.8. The other methods' average misses were: PBE0-D3(BJ) 3.3, r²SCAN-D4 2.9, CCSD(T) 2.5 (on 131). Between like-charged cases that differ only in the ion or the ligand, the 2741 changes were off by 67% of their measured mean size, and 92% of the 1754 of a power of ten or more had the right sign. Within one oxidation state, the 2708 changes were off by 67% of their measured mean size, and 92% of the 1736 of a power of ten or more had the right sign. The check of ωB97M-V, whose marks were 2 powers of ten, 50% and 85%, was missed. For the 172 with a ligand that we class, like this one, as binding by two donors, the mean error was +2.3, with a standard deviation of 1.8. For the 137 with this case's charges, the mean error was +1.3, with a standard deviation of 2.0. For the 7 with this ion, the mean error was +0.7, with a standard deviation of 2.4. Too few have this ligand to give an error for those.", "scatter": "Independent searches of one solute's outer waters scatter by about 6 kJ/mol, which here is a standard deviation of about 1.5 in the value.", "log₁₀ K of binding": {"ωB97M-V": 7.2, "PBE0-D3(BJ)": 6.1, "r²SCAN-D4": 7.1, "CCSD(T)": 8.1}, "agreement": "The 4 methods agree in sign, and span 2.0, or 28% of ωB97M-V's value. They share the structures and the model of the water, whose errors aren't in that spread."}, {"model": "with no outer waters", "equation": "[Sc(HO₂)(H₂O)₅]²⁺ + HO₂⁻ ⇌ [Sc(HO₂)₂(H₂O)₄]⁺ + H₂O", "known_error": "Against 553 binding constants that were measured, or follow from measured constants, ωB97M-V's values with no outer waters were 9.3 powers of ten off on average (185% of their mean size), with a mean error of +9.3. The other methods' average misses were: PBE0-D3(BJ) 10.0, r²SCAN-D4 10.1, LC-ωPBE-D3(BJ) 10.4, CCSD(T) 9.1 (on 188). Between like-charged cases that differ only in the ion or the ligand, the 2741 changes were off by 121% of their measured mean size, and 93% of the 1754 of a power of ten or more had the right sign. Within one oxidation state, the 2708 changes were off by 120% of their measured mean size, and 93% of the 1736 of a power of ten or more had the right sign. The check of ωB97M-V, whose marks were 2 powers of ten, 50% and 85%, was missed. For the 172 with a ligand that we class, like this one, as binding by two donors, the mean error was +9.8, with a standard deviation of 4.6. For the 137 with this case's charges, the mean error was +7.7, with a standard deviation of 4.2. For the 7 with this ion, the mean error was +13.3, with a standard deviation of 3.9. Too few have this ligand to give an error for those.", "log₁₀ K of binding": {"ωB97M-V": 14.9, "PBE0-D3(BJ)": 14.9, "r²SCAN-D4": 17.0, "LC-ωPBE-D3(BJ)": 14.1, "CCSD(T)": 15.8}, "agreement": "The 5 methods agree in sign, and span 2.9, or 19% of ωB97M-V's value. They share the structures and the model of the water, whose errors aren't in that spread.", "in_another_continuum": {"ωB97M-V in C-PCM": 22.0}}], "free_energy's_parts_kJ_per_mol": {"ωB97M-V energy in a vacuum": -929.6, "ωB97M-V SMD solvation": 817.1, "B3LYP-D4 nuclear motion, with spin and symmetry": 27.6, "total with no outer waters": -85.0, "ωB97M-V change to the model with outer waters": 43.9, "total with 12 outer waters": -41.1}, "species": [{"species": "[Sc(HO₂)(H₂O)₅]²⁺", "spin": "singlet", "coordination_number": 7, "shape": "distorted pentagonal bipyramidal", "opposite_each_other": ["H₂O and H₂O", "H₂O and H₂O", "H₂O and O of HO₂", "H₂O and OH of HO₂"], "bonds_to_the_centre": [{"donor": "O of HO₂", "B3LYP-D4_lengths_Å": [1.994], "ωB97M-V_bond_orders": [0.63]}, {"donor": "OH of HO₂", "B3LYP-D4_lengths_Å": [2.188], "ωB97M-V_bond_orders": [0.3]}, {"donor": "H₂O", "B3LYP-D4_lengths_Å": [2.169, 2.169, 2.174, 2.184, 2.238], "ωB97M-V_bond_orders": [0.36, 0.36, 0.36, 0.35, 0.3]}], "ωB97M-V_charges_e": {"Sc": 1.46, "HO₂": -0.45, "H₂O, on average": 0.2}, "the_ligands'_movable_protons_are_on": {"O, bound to the centre": 1}, "most_positive_proton": {"on": "O", "ωB97M-V_charge_e": 0.447, "B3LYP-D4_bond_length_Å": 0.972}, "ωB97M-V_levels_eV": {"highest filled": -10.592, "lowest empty": 0.354}, "ωB97M-V_dipole_D": 12.72, "ωB97M-V_SMD_solvation_energy_kJ_per_mol": -960.2, "CCSD_T1_diagnostic": 0.016, "B3LYP-D4_zero_point_energy_kJ_per_mol": 361.6, "symmetry_number": 1, "searched": {"relaxations by the learned potential": 264, "constitutions ranked by DFT": 36, "forms that DFT began to relax": 7}, "other_forms": [{"form": "[Sc(HO₂)(H₂O)₆]²⁺", "spin": "singlet", "shape": "dodecahedral", "donors": {"OH of HO₂": 1, "O of HO₂": 1, "H₂O": 6}, "the_ligands'_movable_protons_are_on": {"O, bound to the centre": 1}, "free_energy_above_it_with_no_outer_waters_kJ_per_mol": {"ωB97M-V": 13.5, "PBE0-D3(BJ)": 19.3, "r²SCAN-D4": 11.7, "LC-ωPBE-D3(BJ)": 21.0}}, {"form": "[Sc(HO₂)(H₂O)₇]²⁺", "spin": "singlet", "shape": "dodecahedral", "donors": {"O of HO₂": 1, "H₂O": 7}, "the_ligands'_movable_protons_are_on": {"O": 1}, "free_energy_above_it_with_no_outer_waters_kJ_per_mol": {"ωB97M-V": 41.6, "PBE0-D3(BJ)": 51.3, "r²SCAN-D4": 39.1, "LC-ωPBE-D3(BJ)": 55.1}}], "forms_compared_with_outer_waters": {"about": "Each is from its own search, and as DFT left it. Their free energies are by ωB97M-V and the learned potential's vibrations, and are unsure by about 10 kJ/mol. ", "forms": [{"form": "[Sc(HO₂)(H₂O)₅]²⁺", "spin": "singlet", "shape": "pentagonal bipyramidal", "donors": {"OH of HO₂": 1, "O of HO₂": 1, "H₂O": 5}, "the_ligands'_movable_protons_are_on": {"O, bound to the centre": 1}, "free_energy_kJ_per_mol": 0}, {"form": "[Sc(HO₂)(H₂O)₆]²⁺", "spin": "singlet", "shape": "dodecahedral", "donors": {"OH of HO₂": 1, "O of HO₂": 1, "H₂O": 6}, "the_ligands'_movable_protons_are_on": {"O, bound to the centre": 1}, "free_energy_kJ_per_mol": 10}, {"form": "[Sc(HO₂)(H₂O)₇]²⁺", "spin": "singlet", "shape": "square antiprismatic", "donors": {"O of HO₂": 1, "H₂O": 7}, "the_ligands'_movable_protons_are_on": {"O": 1}, "free_energy_kJ_per_mol": 44}]}, "its_clusters_with_outer_waters": [{"hydrogen_bonds_given_to_the_outer_waters": 11, "hydrogen_bonds_taken_from_them": 5, "ωB97M-V_charge_on_them_e": 0.66, "B3LYP-D4_bonds_to_the_centre_Å": {"O of HO₂": [2.02], "OH of HO₂": [2.196], "H₂O": [2.163, 2.167, 2.196, 2.212, 2.291]}, "ωB97M-V_chemical_potential_less_that_with_no_outer_waters_kJ_per_mol": -24.7}]}, {"species": "HO₂⁻", "spin": "singlet", "the_ligands'_movable_protons_are_on": {"O": 1}, "most_positive_proton": {"on": "O", "ωB97M-V_charge_e": 0.394, "B3LYP-D4_bond_length_Å": 0.971}, "ωB97M-V_most_negative_donor's_charge_e": -0.85, "ωB97M-V_levels_eV": {"highest filled": -8.121, "lowest empty": 1.699}, "ωB97M-V_dipole_D": 3.72, "ωB97M-V_SMD_solvation_energy_kJ_per_mol": -365.7, "CCSD_T1_diagnostic": 0.021, "B3LYP-D4_zero_point_energy_kJ_per_mol": 34.9, "symmetry_number": 1, "searched": {"relaxations by the learned potential": 88, "constitutions ranked by DFT": 1, "forms that DFT began to relax": 3}, "its_clusters_with_outer_waters": [{"hydrogen_bonds_given_to_the_outer_waters": 1, "hydrogen_bonds_taken_from_them": 5, "ωB97M-V_charge_on_them_e": -0.4, "ωB97M-V_chemical_potential_less_that_with_no_outer_waters_kJ_per_mol": -34.4}, {"hydrogen_bonds_given_to_the_outer_waters": 1, "hydrogen_bonds_taken_from_them": 5, "ωB97M-V_charge_on_them_e": -0.4, "ωB97M-V_chemical_potential_less_that_with_no_outer_waters_kJ_per_mol": -32.3}, {"hydrogen_bonds_given_to_the_outer_waters": 1, "hydrogen_bonds_taken_from_them": 4, "ωB97M-V_charge_on_them_e": -0.36, "ωB97M-V_chemical_potential_less_that_with_no_outer_waters_kJ_per_mol": -36.6}]}, {"species": "[Sc(HO₂)₂(H₂O)₄]⁺", "spin": "singlet", "coordination_number": 8, "shape": "distorted dodecahedral", "bonds_to_the_centre": [{"donor": "O of HO₂", "B3LYP-D4_lengths_Å": [2.028, 2.031], "ωB97M-V_bond_orders": [0.56, 0.55]}, {"donor": "OH of HO₂", "B3LYP-D4_lengths_Å": [2.239, 2.257], "ωB97M-V_bond_orders": [0.27, 0.26]}, {"donor": "H₂O", "B3LYP-D4_lengths_Å": [2.255, 2.263, 2.263, 2.267], "ωB97M-V_bond_orders": [0.29, 0.28, 0.28, 0.28]}], "ωB97M-V_charges_e": {"Sc": 1.38, "HO₂, on average": -0.52, "H₂O, on average": 0.16}, "the_ligands'_movable_protons_are_on": {"O, bound to the centre": 2}, "most_positive_proton": {"on": "O", "ωB97M-V_charge_e": 0.435, "B3LYP-D4_bond_length_Å": 0.971}, "ωB97M-V_levels_eV": {"highest filled": -9.979, "lowest empty": 0.439}, "ωB97M-V_dipole_D": 20.87, "ωB97M-V_SMD_solvation_energy_kJ_per_mol": -478.0, "CCSD_T1_diagnostic": 0.0177, "B3LYP-D4_zero_point_energy_kJ_per_mol": 346.4, "symmetry_number": 1.0, "searched": {"relaxations by the learned potential": 352, "constitutions ranked by DFT": 64, "forms that DFT began to relax": 10}, "other_forms": [{"form": "[Sc(HO₂)₂(H₂O)₃]⁺", "spin": "singlet", "shape": "pentagonal bipyramidal", "donors": {"O of HO₂": 2, "OH of HO₂": 2, "H₂O": 3}, "the_ligands'_movable_protons_are_on": {"O, bound to the centre": 2}, "free_energy_above_it_with_no_outer_waters_kJ_per_mol": {"ωB97M-V": 6.6, "PBE0-D3(BJ)": 1.1, "r²SCAN-D4": 8.4, "LC-ωPBE-D3(BJ)": 0.8}}], "B3LYP-D4_harmonic_wavenumbers_cm⁻¹": "38 69 92 108 112 118 119 138 144 151 172 174 180 185 225 238 251 268 284 296 322 336 344 369 394 482 506 508 537 557 576 588 608 899 903 1271 1283 1576 1578 1580 1585 3695 3697 3754 3755 3756 3758 3831 3831 3832 3836", "B3LYP-D4_atoms_Å": "Sc 0.000 0.000 0.000; O -0.800 -1.103 1.506; O 0.636 -1.319 1.694; O 0.399 -1.415 -1.396; O -1.053 -1.279 -1.533; O -2.062 0.922 0.141; O 2.252 0.200 -0.172; O 0.016 1.529 -1.668; O 0.456 1.694 1.417; H 0.851 -0.810 2.498; H -1.168 -0.817 -2.385; H -2.361 1.211 1.018; H -2.308 1.636 -0.470; H 2.762 0.533 0.584; H 2.596 0.671 -0.948; H 0.736 1.470 -2.317; H -0.057 2.469 -1.439; H 1.213 2.276 1.246; H -0.268 2.273 1.707", "its_clusters_with_outer_waters": [{"hydrogen_bonds_given_to_the_outer_waters": 10, "hydrogen_bonds_taken_from_them": 4, "ωB97M-V_charge_on_them_e": 0.43, "B3LYP-D4_bonds_to_the_centre_Å": {"O of HO₂": [2.051, 2.062], "OH of HO₂": [2.21, 2.244], "H₂O": [2.253, 2.256, 2.273, 2.288]}, "ωB97M-V_chemical_potential_less_that_with_no_outer_waters_kJ_per_mol": -24.2}], "the_first_cluster's_B3LYP-D4_atoms_Å": "Sc 0.000 0.000 0.000; O -1.101 -0.504 1.669; O 0.277 -0.815 2.036; O 0.105 -1.857 -0.865; O -1.287 -1.473 -1.100; O -1.806 1.310 -0.315; O 2.258 -0.369 -0.017; O 0.524 1.019 -1.964; O 0.699 1.926 0.944; H 0.502 -0.163 2.768; H -1.369 -1.412 -2.103; H -2.177 1.672 0.509; H -1.911 2.014 -1.000; H 2.771 0.320 0.473; H 2.625 -0.394 -0.931; H 1.371 0.670 -2.338; H 0.660 1.985 -1.804; H 1.631 1.923 1.262; H 0.627 2.675 0.311; O 3.447 -0.314 3.655; H 3.306 -1.099 3.076; H 2.556 -0.081 3.987; O -2.051 3.216 -2.258; H -2.893 3.682 -2.375; H -1.922 2.652 -3.057; O 0.441 3.638 -1.212; H 0.977 4.379 -1.532; H -0.459 3.750 -1.596; O -1.457 -1.474 -3.751; H -0.547 -1.813 -3.881; H -1.426 -0.529 -4.021; O 0.876 0.783 4.060; H 1.033 1.680 3.724; H 0.053 0.852 4.610; O 1.165 -2.396 -3.262; H 0.800 -2.299 -2.338; H 1.448 -3.319 -3.346; O -2.220 1.707 2.692; H -1.728 0.898 2.380; H -1.577 2.428 2.615; O 3.025 -2.360 1.800; H 2.755 -1.764 1.065; H 3.856 -2.762 1.505; O -1.238 1.296 -4.057; H -0.531 1.185 -3.375; H -0.782 1.602 -4.856; O 2.762 -0.307 -2.702; H 3.506 -0.073 -3.277; H 2.349 -1.130 -3.067; O -1.548 0.947 5.287; H -1.668 1.656 5.937; H -1.950 1.286 4.452; O 3.307 1.491 1.648; H 4.105 2.023 1.511; H 3.477 0.901 2.432"}], "run_times": ["a search by a learned potential (OrbMol-v2, with a cheap continuum), with single points and forces by B3LYP-D4 in C-PCM water in PySCF, 4 runs (25 atoms): 277 to 802 s each on 8 vCPUs (AMD EPYC, Intel Xeon).", "relaxation of the likeliest forms by B3LYP-D4 in C-PCM water, in PySCF, 5 runs (19 to 25 atoms): 126 to 585 s each on 8 vCPUs (AMD EPYC, Intel Xeon).", "a search by a learned potential (OrbMol-v2, with a cheap continuum), with single points by B3LYP-D4 in C-PCM water in PySCF, 2 runs (3 atoms): 18 to 51 s each on 8 vCPUs (AMD EPYC).", "relaxation of the likeliest forms by B3LYP-D4 in C-PCM water, in PySCF, 2 runs (3 atoms): 17 to 31 s each on 4 vCPUs (AMD EPYC).", "vibrations by B3LYP-D4 in C-PCM water, in PySCF, 2 runs (3 atoms): 5 to 7 s each on 4 vCPUs (AMD EPYC).", "def2-TZVPD single points in PySCF, in four functionals in SMD water, and in ωB97M-V also in C-PCM and a vacuum, 13 runs (3 to 25 atoms): 11 to 1,229 s each on 4 vCPUs (AMD EPYC, Intel Xeon).", "vibrations by B3LYP-D4 in C-PCM water, in PySCF, 6 runs (16 to 25 atoms): 115 to 744 s each on 16 vCPUs (AMD EPYC, Intel Xeon).", "a search of outer waters by a learned potential (OrbMol-v2, with a cheap continuum), 7 runs (39 to 61 atoms): 526 to 1,471 s each on 32 vCPUs (AMD EPYC, Intel Xeon).", "relaxation with outer waters by B3LYP-D4 in C-PCM water, in PySCF, 7 runs (39 to 61 atoms): 289 to 1,224 s each on 16 vCPUs (AMD EPYC, Intel Xeon).", "def2-TZVPD single points in PySCF, in three functionals in SMD water (55 atoms): 1,593 s on 16 vCPUs (Intel Xeon).", "def2-TZVPD single points in PySCF, in three functionals in SMD water, 3 runs (55 to 61 atoms): 784 to 1,073 s each on 32 vCPUs (AMD EPYC).", "vibrations with outer waters by B3LYP-D4 in C-PCM water, in PySCF, 7 runs (39 to 55 atoms): 663 to 2,784 s each on 32 vCPUs (AMD EPYC).", "def2-TZVPD single points in PySCF, in three functionals in SMD water, 3 runs (39 atoms): 1,070 to 1,214 s each on 8 vCPUs (AMD EPYC)."]}